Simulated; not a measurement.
{"formula": "DyAlO3", "space_group": "Pnma", "property": "relaxed structure and formation energy", "method": {"name": "r²SCAN", "program": "our DFT code", "known_error": "On compounds of trivalent lanthanides with 4f in the core in our tests, it missed measured volumes by 1.5% and five formation enthalpies by 0.1 eV per atom on average. Its competing phases and elements may have used one too. Put on one zero, their energies agreed within 0.13 meV per atom in nine of ten, but about one magnetic run in fifty ended in another state."}, "notes": ["A learned potential took the relaxation's first steps, and DFT finished it. No distortion of lower symmetry was looked for, except any that an order of spins or orbitals brings, so the crystal may be unstable against one.", "The hull is built from a list of measured and predicted phases of these elements, in the same method. Most of those were relaxed by a learned potential and then loosely by DFT, which in a few left the potential's cell as it was.", "A label such as O1 counts that element's sites, in the structure's order.", "The formation energy is relative to hcp Dy (taken without spin, though weak 5d moments would lower that metal by about 20 meV per atom in r²SCAN with 4f frozen), fcc Al and O₂ molecules.", "Dy is calculated as trivalent, with its 4f electrons held in the core, so their moment and levels are left out. Its PAW file is pslibrary's, regenerated with an added f projector that was set by agreement with VASP.", "Holding 4f in the core leaves false steps in formation energy from one lanthanide to the next. In our tests against measurement, and relative to La₂O₃, the sesquioxides in plain r²SCAN are bound too weakly by 0.4 eV for each Pr, 0.25 for Nd and 0.1 for Sm, and too strongly by up to 0.1 for Tb to Er and 0.2 for Tm. Gd's and Lu's, with 4f in the valence, are 0.15 and 0.2 too weak on that scale. The steps are smaller in alloys. The energy above the hull mostly cancels these steps. A frozen 4f shell overstates the lanthanides' contraction. In our r²SCAN tests against measured cells, insulators' volumes were typically 2% too large with Pr or Nd and 1 to 2% too small with Dy to Tm, against 0.5% too large with Y, La or Lu.", "The gap in r²SCAN is usually too narrow, but the 4f levels that are left out, above all Pr's and Tb's, can really lie inside a wide gap, and make the real one narrower still."], "values": {"formation_energy_eV_per_atom": -3.67, "energy_above_hull_meV_per_atom": 0, "band_gap_eV": 6.39, "gap_is_direct": true, "least_direct_gap_eV": 6.39, "density_g_per_cm3": 7.78, "volume_Å3_per_atom": 10.14, "magnetic_order_without_4f_moments": "none", "dimensions_of_bonding": 3, "is_polar": false, "nearest_neighbours_Å": {"Al–O": 1.9, "Dy–O": 2.25}, "neighbours": {"Dy": "8 O at 2.25 to 2.58 Å [1 more O at 2.98 Å]", "Al": "6 O (4 at 1.90 and 2 at 1.92 Å) [AlO₆ octahedron]", "O1": "2 Al at 1.90 Å (152° apart) and 2 Dy at 2.25 and 2.32 Å", "O2": "2 Al at 1.90 and 1.92 Å (152° apart) and 3 Dy (1 at 2.28, 1 at 2.45 and 1 at 2.58 Å)"}, "shortest_distances_of_other_pairs_Å": {"Dy–Al": 3.01, "Dy–Dy": 3.62, "Al–Al": 3.69}, "lowest_mixture_of_other_formulas": [{"formula": "Dy3Al5O12", "space_group": "Ia-3d", "share_of_atoms": 0.8, "formation_energy_eV_per_atom": -3.598, "structure_is_from": "the Materials Project"}, {"formula": "Dy2O3", "space_group": "Ia-3", "share_of_atoms": 0.2, "formation_energy_eV_per_atom": -3.911, "structure_is_from": "the Materials Project"}], "energy_above_that_mixture_meV_per_atom": -10}, "measured": ["The measured Néel temperature is 3.55 K (quoted by Escudero et al., arXiv:1306.4378, 2013). The calculation holds the 4f electrons of Dy in the core, and so leaves out their moments.", "Measured: density 7.702 g/cm³ (perovskite, from unit-cell volume).", "Measured: formation enthalpy -1794.6 kJ/mol (perovskite, 298 K)."], "structure": {"cell": {"a": 5.319, "b": 7.371, "c": 5.171}, "sites": [["Dy", "4c", 0.0531, 0.25, 0.4874], ["Al", "4a", 0, 0, 0], ["O", "4c", 0.4786, 0.25, 0.5844], ["O", "8d", 0.207, 0.5446, 0.7069]], "relaxed_in": "r²SCAN", "before_relaxation": {"source": "a calculated one from the Materials Project", "space_group": "Pnma", "cell": {"a": 5.311, "b": 7.372, "c": 5.168}, "sites": [["Dy", "4c", 0.0521, 0.25, 0.4877], ["Al", "4a", 0, 0, 0], ["O", "4c", 0.4786, 0.25, 0.5842], ["O", "8d", 0.2072, 0.5446, 0.707]]}}, "notes_on_the_results": {"notes": ["Through its 8 O, Dy shares faces with 2 Al, edges with 4 Dy and 4 Al, and corners with 6 Dy and 2 Al. Through its 6 O, Al shares faces with 2 Dy, edges with 4 Dy, and corners with 2 Dy and 6 Al (Al–O–Al 152°).", "Learned potentials relaxed some other structures of this formula and put them higher, and DFT didn't calculate them, so one may still be lower. The nearest are in space groups Imma and R-3c, and are estimated to lie about 25 and 30 meV per atom higher.", "The relaxed crystal is itself among the listed phases, one from the Materials Project, and the Materials Project or the COD lists a sample in its space group.", "No moments survive from a start with parallel spins.", "The band gap is direct, at Γ. The conduction bands are as low at a point near k = (0, 0, 0.13), to within 0.01 eV. Here k is in the reciprocal axes of the conventional cell."]}, "run_times": {"relaxation_and_ground_state": ["The learned potential PET-OMat, first guess at the structure, which DFT may not use (20 atoms): 9 s on 4 vCPUs (Intel Xeon).", "Our DFT code, r²SCAN single point, 2 runs (20 atoms): 12 s (54 k-points, spin-polarised) and 15 s (200 k-points) on 4 vCPUs (AMD EPYC).", "Our DFT code, r²SCAN relaxation (20 atoms, 54 k-points, 5 steps): 8 s on 16 vCPUs (AMD EPYC).", "Our DFT code, r²SCAN single point with band energies (20 atoms, 54 k-points, bands at 80 k-points): 10 s on 16 vCPUs (AMD EPYC).", "Our DFT code, r²SCAN single point with band energies (20 atoms, 54 k-points, bands at 12 k-points): 10 s on 4 vCPUs (AMD EPYC).", "Together these used 7.9 vCPU-minutes."]}}